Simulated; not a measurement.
{"formula": "WB4", "space_group": "P6_3/mmc", "property": "the elastic constants, and the bulk, shear and Young's moduli, in a hybrid", "method": {"name": "small strains in a hybrid, starting from the crystal as relaxed in r²SCAN0", "program": "dft", "run_in": "r²SCAN0", "as_run": ["The DFT code strained the relaxed crystal in r²SCAN0. Its stresses are corrected for a coarse k-mesh by runs of r²SCAN. r²SCAN has next to no gap there, so a second coarse mesh checks that correction. With unscreened exchange a metal's shear constants may be further off."], "in_general": "The crystal is strained slightly along each independent direction, in the hybrid that relaxed it and its own magnetic order. Each cell's atoms are relaxed on a coarse k-mesh, and r²SCAN's change of stress on a fine one corrects for that, except in a magnetic or correlated insulator, or where a strain nearly closes r²SCAN's gap. The moduli are Hill's means at 0 K. The DFT code relaxes the crystal and each strained cell's atoms, and gives the stresses. Our own scripts combine them and fit the constants.", "caveats": ["Those differ slightly, which adds to the error of any difference between the runs, and can by itself fail a check.", "Two compounds called WB₄ have this group. This is the stoichiometric one, made under high pressure, and a model of the usual one, which is about WB₄.₂, is calculated apart."]}, "notes": ["The DFT code strained the relaxed crystal in r²SCAN0. Its stresses are corrected for a coarse k-mesh by runs of r²SCAN. r²SCAN has next to no gap there, so a second coarse mesh checks that correction. With unscreened exchange a metal's shear constants may be further off."], "structure": {"cell": {"a": 2.938, "c": 10.9}, "sites": [["W", "2c", "1/3", "2/3", 0.25], ["B", "4f", "1/3", "2/3", 0.0463], ["B", "4f", "1/3", "2/3", 0.6116]], "relaxed_in": "r²SCAN0", "starting_structure": "a calculated one from the Open Quantum Materials Database"}, "values": {"bulk_modulus_in_GPa": 322, "shear_modulus_in_GPa": 241, "Young's_modulus_in_GPa": 578}, "notes_on_the_results": {"notes": ["Elastic constants in GPa (atoms relaxed under strains of about 2%, x along a and y in the plane of a and b): C₁₁ = 604, C₁₂ = 139, C₁₃ = 101, C₃₃ = 1081, C₄₄ = 188.", "A polycrystal, by Hill's mean: bulk modulus 322 GPa, shear modulus 241 GPa, Young's modulus 578 GPa, Poisson's ratio 0.20.", "With 300 k-points on the coarse mesh in place of 243, the bulk and shear moduli are 321 and 240 GPa, and single strains' stiffnesses move by up to 3%.", "Held at r²SCAN0's lattice and not its own, and with its atoms relaxed, r²SCAN gives a bulk modulus of 321 GPa and a shear modulus of 237 GPa."], "on_the_method": {"caveats": ["With 300 k-points on the coarse mesh in place of 243, the bulk and shear moduli are 321 and 240 GPa, and single strains' stiffnesses move by up to 3%."]}}, "run_times": {"this_calculation": ["r²SCAN relaxation in a fixed cell for the elastic constants, 5 runs (10 atoms, 2,400 k-points): from 12 s (4 steps) to 50 s (6 steps) on 16 vCPUs (AMD EPYC), summing to 2.1 min.", "r²SCAN0 relaxation in a fixed cell for the elastic constants, 4 runs (10 atoms, 243 k-points, 4 steps): 35 s to 2.7 min each on 16 vCPUs (AMD EPYC), summing to 6.7 min.", "r²SCAN single point for the elastic constants, 8 runs (10 atoms): from 3 s to 5 s (both of those: 243 k-points) on 4 vCPUs, summing to 29 s.", "r²SCAN single point for the elastic constants, 2 runs (10 atoms, 2,400 k-points): 5 to 9 s each on 4 vCPUs.", "r²SCAN single point for the elastic constants, 2 runs (10 atoms, 2,400 k-points): 6 to 9 s each on 16 vCPUs (AMD EPYC).", "r²SCAN0 single point for the elastic constants, 4 runs (10 atoms, 300 k-points): 21 s to 2.0 min each on 16 vCPUs, summing to 3.4 min.", "Together these used 3.4 vCPU-hours."]}}